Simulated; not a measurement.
{"material": "amorphous Al₇₀La₁₆Sr₁₄ oxide", "family": "amorphous high-κ oxides", "design": {"base": "Al", "second": "Sr", "second_percent": 14, "third": "La", "third_percent": 16, "fourth": null, "fourth_percent": 0, "nitrogen": 0}, "nominal_atomic_percent": {"Al": 28.81, "La": 6.58, "O": 58.85, "Sr": 5.76}, "method": "One cell of this glass, which learned potentials quenched from the melt and DFT then relaxed. One cell's values scatter about the glass's. Springs kept the hot anions from pairing. So fast a quench leaves more disorder than a real glass has, and the composition may really crystallise or unmix. VASP then calculated the cells in r²SCAN+rVV10 at one k-point, without spin. A cell counts as relaxed if no force is over 0.15 eV/Å. A learned potential proposes how the ions follow a strain or a field, and directions in which it slides are pinned. That can leave one cell's modulus a fifth too high. The moduli are Voigt's averages, an upper bound. Neighbours are counted within 1.32 times the cation's usual distance to its three nearest anions, and their means are over the cations. The mean bond length averages each kind of bond's median. The formation energy is from the elements' crystals and molecules, whose runs had their own cutoff and k-meshes, with no correction. The electrons' responses are plain r²SCAN's. The spectrum is of independent electrons on a finer mesh, with the empty bands raised by HSE06's shift. Tauc's line is fitted where α is 30,000 to 200,000 per cm, and no gap is given where it ends well below the cells' lowest transitions. The index is at 633 nm, from ε∞ in a finite field, with that spectrum's dispersion.", "check_against_measurements": {"summary": "Against measurements on dense films and bulk glasses of oxides and oxynitrides, this method's mean error, and its root-mean-square error in a change, were: density 1% low and 5% (45 cases); Young's modulus 18% low and 21% (29 cases); index 1% high and 3% (34 cases); dielectric constant κ 3% low and 37% (76 cases); Tauc gap 13% low and 23% (31 cases, and 1 with no value). Over amorphous materials of all sorts, they were 1% high and 2% for 50 bond lengths, and 1% high and 13% for 53 coordination numbers. No formation energy or thermal conductivity was compared.", "properties": {"density": {"bar": "met", "least_change_taken_as_resolved": "12%"}, "Young's modulus": {"bar": "missed, with an error in a change of 21% (23% among films), against a bar of 11% and 64% for predicting no change", "least_change_taken_as_resolved": "26%"}, "refractive index": {"bar": "missed, with an error in a change of 4.1% among films, against a bar of 3.5% and 19% for predicting no change", "least_change_taken_as_resolved": "7%"}, "dielectric constant κ": {"bar": "missed, with an error in a change of 37% (45% among films), against a bar of 15% and 90% for predicting no change", "least_change_taken_as_resolved": "57%"}, "Tauc gap": {"bar": "missed, with an error in a change of 23%, against a bar of 9% and 39% for predicting no change", "least_change_taken_as_resolved": "26%"}, "mean bond length": {"bar": "missed, with an error in a change of 2.7% among films, against a bar of 2% and 22% for predicting no change", "least_change_taken_as_resolved": "4%"}, "mean coordination number": {"bar": "missed, with an error in a change of 13% (15% among films), against a bar of 10% and 69% for predicting no change", "least_change_taken_as_resolved": "17%"}}}, "atoms_in_the_cell": {"Al": 29, "La": 7, "O": 60, "Sr": 6}, "density_g_per_cm3": 3.96, "youngs_modulus_gpa": 92.882, "mean_coordination": 5.143, "mean_bond_length_angstrom": 2.118, "formation_energy_ev_per_atom": -3.351, "bulk_modulus_gpa": 77.441, "shear_modulus_gpa": 35.721, "failures": [], "structure_from_the_learned_potential": {"cubic_cell_side_angstrom": 11.077, "positions_angstrom": {"Al": [[4.644, 8.006, 10.815], [2.994, 0.544, 1.698], [7.515, 3.188, 1.673], [1.716, 2.632, 7.386], [9.364, 10.7, 4.3], [9.122, 6.567, 2.028], [7.547, 5.405, 10.733], [4.271, 1.15, 6.863], [7.78, 8.478, 0.739], [0.397, 9.664, 8.873], [9.103, 4.887, 8.185], [3.271, 10.602, 9.689], [1.289, 7.182, 1.035], [0.01, 4.812, 5.899], [9.022, 7.914, 9.109], [2.159, 2.28, 10.514], [10.413, 2.095, 9.285], [5.391, 7.593, 4.587], [9.76, 3.847, 3.325], [6.108, 3.826, 6.811], [6.746, 5.186, 4.011], [7.855, 8.302, 3.985], [10.653, 0.322, 6.865], [8.758, 10.916, 9.244], [0.78, 9.944, 2.912], [3.379, 8.559, 2.476], [1.245, 5.141, 3.264], [6.284, 9.967, 10.477], [2.222, 7.601, 9.035]], "La": [[6.151, 6.828, 8.129], [5.93, 0.302, 2.898], [3.161, 5.772, 5.696], [0.153, 4.618, 0.055], [4.086, 4.24, 2.188], [2.977, 9.535, 6.018], [6.894, 10.063, 6.45]], "O": [[1.281, 9.552, 4.52], [4.536, 9.788, 10.539], [2.008, 9.338, 9.528], [5.973, 5.023, 10.112], [6.524, 1.871, 1.113], [1.547, 6.653, 10.397], [3.964, 7.272, 9.37], [10.577, 10.933, 9.603], [6.278, 9.079, 3.994], [9.934, 5.65, 6.872], [4.872, 0.02, 5.639], [8.37, 4.021, 0.333], [7.6, 4.059, 7.789], [8.573, 8.205, 2.415], [2.062, 5.939, 1.982], [8.852, 1.527, 9.867], [8.748, 9.135, 10.391], [7.877, 6.67, 0.781], [3.78, 1.868, 2.519], [0.671, 5.985, 4.712], [3.669, 8.052, 4.143], [2.14, 7.419, 7.282], [10.204, 3.873, 9.087], [6.935, 10.886, 9.185], [6.913, 10.019, 1.048], [2.569, 2.703, 8.884], [3.885, 10.235, 2.283], [4.119, 7.529, 1.275], [0.411, 2.231, 10.699], [2.878, 0.738, 10.954], [5.004, 5.826, 4.15], [0.126, 1.819, 7.675], [10.45, 0.69, 5.187], [1.335, 0.424, 2.238], [8.948, 9.133, 5.068], [7.909, 8.304, 7.804], [6.372, 8.132, 10.414], [7.757, 0.354, 4.502], [1.619, 8.691, 1.884], [0.18, 3.983, 2.433], [10.702, 8.111, 8.711], [8.551, 6.157, 9.36], [10.671, 6.647, 1.252], [8.823, 2.534, 2.691], [7.182, 6.825, 4.635], [0.686, 10.113, 7.198], [10.37, 3.537, 4.943], [5.57, 2.24, 7.33], [6.788, 3.894, 5.207], [6.445, 4.338, 2.468], [1.444, 4.232, 6.741], [5.18, 8.02, 6.346], [8.981, 0.081, 7.442], [4.854, 4.999, 7.202], [8.835, 5.328, 3.216], [2.705, 1.732, 6.259], [3.786, 11.07, 8.123], [2.608, 3.724, 0.289], [2.564, 4.207, 3.965], [10.148, 10.335, 2.794]], "Sr": [[6.663, 2.386, 9.744], [3.678, 4.811, 9.463], [10.832, 7.938, 6.145], [1.5, 2.0, 4.151], [8.491, 2.27, 5.791], [9.975, 0.862, 1.062]]}}, "structure_relaxed_by_dft": {"cubic_cell_side_angstrom": 11.076, "positions_angstrom": {"Al": [[4.656, 7.996, 10.831], [3.009, 0.556, 1.648], [7.489, 3.18, 1.673], [1.719, 2.633, 7.382], [9.371, 10.698, 4.295], [9.119, 6.558, 2.038], [7.532, 5.405, 10.754], [4.282, 1.159, 6.862], [7.79, 8.481, 0.759], [0.406, 9.657, 8.87], [9.097, 4.871, 8.215], [3.294, 10.594, 9.674], [1.281, 7.172, 1.049], [0.004, 4.795, 5.91], [9.018, 7.903, 9.139], [2.166, 2.28, 10.506], [10.42, 2.048, 9.285], [5.387, 7.589, 4.595], [9.734, 3.841, 3.336], [6.107, 3.833, 6.808], [6.756, 5.188, 4.001], [7.856, 8.297, 3.985], [10.658, 0.312, 6.856], [8.752, 10.906, 9.236], [0.815, 10.021, 2.836], [3.372, 8.568, 2.498], [1.215, 5.12, 3.273], [6.296, 9.963, 10.48], [2.235, 7.595, 9.042]], "La": [[6.148, 6.829, 8.131], [5.92, 0.298, 2.908], [3.146, 5.763, 5.696], [0.16, 4.603, 0.041], [4.053, 4.234, 2.205], [2.988, 9.555, 6.028], [6.901, 10.059, 6.453]], "O": [[1.486, 9.91, 4.421], [4.549, 9.772, 10.526], [2.023, 9.34, 9.51], [5.956, 5.041, 10.126], [6.516, 1.855, 1.105], [1.562, 6.654, 10.411], [3.975, 7.275, 9.376], [10.589, 10.956, 9.561], [6.274, 9.072, 3.988], [9.929, 5.626, 6.899], [4.886, 0.024, 5.64], [8.353, 4.013, 0.341], [7.584, 4.075, 7.801], [8.59, 8.207, 2.424], [2.042, 5.93, 2.004], [8.844, 1.51, 9.878], [8.746, 9.158, 10.396], [7.868, 6.671, 0.801], [3.772, 1.862, 2.523], [0.645, 5.981, 4.72], [3.654, 8.044, 4.162], [2.137, 7.406, 7.289], [10.192, 3.836, 9.095], [6.928, 10.872, 9.165], [6.917, 10.017, 1.061], [2.571, 2.711, 8.88], [3.878, 10.237, 2.252], [4.115, 7.536, 1.295], [0.423, 2.221, 10.69], [2.943, 0.759, 10.914], [4.999, 5.823, 4.16], [0.14, 1.806, 7.666], [10.433, 0.699, 5.187], [1.313, 0.469, 2.068], [8.96, 9.129, 5.063], [7.936, 8.287, 7.806], [6.385, 8.124, 10.428], [7.756, 0.339, 4.498], [1.608, 8.679, 1.907], [0.139, 3.989, 2.419], [10.698, 8.106, 8.745], [8.552, 6.147, 9.386], [10.659, 6.64, 1.243], [8.783, 2.531, 2.711], [7.173, 6.827, 4.634], [0.667, 10.071, 7.175], [10.356, 3.532, 4.948], [5.588, 2.238, 7.324], [6.798, 3.902, 5.207], [6.421, 4.337, 2.462], [1.442, 4.241, 6.759], [5.194, 8.028, 6.357], [8.977, 0.08, 7.431], [4.848, 5.001, 7.198], [8.804, 5.325, 3.23], [2.719, 1.741, 6.258], [3.788, 11.065, 8.103], [2.614, 3.722, 0.29], [2.523, 4.176, 3.979], [10.168, 10.34, 2.796]], "Sr": [[6.665, 2.382, 9.738], [3.674, 4.817, 9.46], [10.758, 7.879, 6.222], [1.523, 1.893, 4.14], [8.484, 2.259, 5.8], [9.948, 0.884, 1.067]]}}, "run_times": ["melt and quench on the learned potential PET-MAD-S 1.6 (with VASP's single points, to correct its pressure), 6 runs (97 to 102 atoms): 3,338 to 12,140 s each on 4 vCPUs (AMD EPYC, Intel Xeon).", "r²SCAN+rVV10 relaxation in VASP, 6 runs (97 to 102 atoms): 264 to 1,361 s each on 16 vCPUs (AMD EPYC, Intel Xeon).", "r²SCAN response to a field in VASP, 4 runs (100 to 102 atoms): 1,927 to 2,317 s each on 16 vCPUs (AMD EPYC).", "r²SCAN+rVV10 force constants in VASP, 4 runs (100 to 102 atoms): 526 to 860 s each on 16 vCPUs (AMD EPYC, Intel Xeon).", "r²SCAN+rVV10 elastic constants in VASP, 6 runs (97 to 102 atoms): 1,015 to 2,865 s each on 16 vCPUs (AMD EPYC).", "HSE06 levels in VASP, 4 runs (100 to 102 atoms): 241 to 265 s each on 16 vCPUs (AMD EPYC, Intel Xeon).", "r²SCAN optical spectrum in VASP, 4 runs (100 to 102 atoms): 855 to 1,249 s each on 16 vCPUs (AMD EPYC)."]}